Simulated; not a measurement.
{"material": "amorphous SiO₂/largely crystalline HfO₂ with an oxide layer of 75% P and 25% Sr", "family": "dipole layers between amorphous silica and largely crystalline hafnia", "design": {"dopant": "Sr", "codopant": "P", "share": 75}, "added_cations_1e14_per_cm2": {"P": 5.44, "Sr": 1.81}, "method": "Learned potentials made this structure. NEP89 quenched the two films, and PET-MAD relaxed them, and then, with every mass set to 25 u, melted the middle of the stack at 5000 K, held it at 3200 K for 4.5 ps, cooled it to 1400 K in 9 ps and then to 100 K, and relaxed it. r²SCAN at 500 eV (PAW, Γ point, dipole correction) then relaxed it for up to 12 steps, towards 0.12 eV/Å. Atoms tagged 0 stayed where the potentials put them, and those tagged 2 moved as one body. The undoped stacks' and crystalline oxides' values were calculated beforehand in the DFT code, with the same PAW files. A threshold shift is the vacuum step of a blank, which is the same stack with a layer of HfO₂, less this stack's. In trials with P alone, no chain of bonds joined the silica to the hafnia in 3 of 16 cells. The shift of such a cell is that of two separate faces with the oxide between them, and not of a bonded gate stack.", "check_against_measurements": "This method missed its check: for six elements, differences between mean shifts were 0.32 V off, where 0.25 was allowed and predicting no change gives 0.44. That supports a large change's direction, and not its size. The other quantities are unchecked. No measured shift was compared for P. Measured with Sr alone, in other stacks: the most negative of five caps of unknown dose (Kirsch et al., Applied Physics Letters, 2008), whose shifts were 0.25 to 0.6 V in size (Sivasubramani et al., VLSI Symposium 2007).", "limits": "There is no silicon channel, gate metal or fixed charge, and the layer was put at the interface by hand. The potentials have no explicit long-range electrostatics. PET-MAD's energies favour large dipoles more than r²SCAN's do, so it probably exaggerates differences between layers. The slab's free faces can set its gap. The melt's height is fixed by an assumed volume for each oxide, which the added thickness mostly repeats.", "note": "This is one small glass. Its step scatters from glass to glass by 0.6 to 1.2 V, depending on the layer, so only the mean of many is a prediction. A state's shares are as the DFT code divides it among the atoms, and another division would give other shares.", "zero_of_the_shifts": "The blank only adds HfO₂ to HfO₂, which should shift nothing, yet its vacuum step lies 0.26 ± 0.05 V from that of the stack with no layer, for an unknown cause. So the zero of these shifts is unsure by about that much, and those from the blank were mostly more negative than the measured ones.", "threshold_shift_of_all_cells_V": {"mean": -0.526, "standard_error": 0.096, "cells": 126, "mean_from_the_stack_with_no_layer": -0.262}, "r2SCAN": {"vacuum_step_hafnia_less_silica_eV": -0.597, "slab_gap_eV": 3.947, "highest_filled_state_shares": {"Si": 0.0, "O": 0.95, "Hf": 0.05, "P": 0.0, "Sr": 0.0}, "lowest_empty_state_shares": {"Si": 0.0, "O": 0.44, "Hf": 0.56, "P": 0.0, "Sr": 0.0}, "threshold_shift_V": -0.796, "largest_force_left_eV_per_angstrom": 0.097, "dopants": {"P": {"effective_coordination_number": 3.9, "oxygen_bond_angstrom": 1.535, "share_of_its_oxygens_on_Si": 0.0, "share_of_its_oxygens_on_Hf": 0.68}, "Sr": {"effective_coordination_number": 5.58, "oxygen_bond_angstrom": 2.544, "share_of_its_oxygens_on_Si": 0.17, "share_of_its_oxygens_on_Hf": 0.42}}, "Si_O_Si_bridges": 48, "oxygens_on_one_Si": 0, "O_O_bonds": 0}, "structure_from_the_learned_potentials": {"cell_angstrom": [10.5, 10.5, 30.0], "elements": "Si O O O O O O O O O Si Si O Si O O O O O Si O O Si Si Si O O Si O O O O O Si Si Si Si O O O Si O Si O O Si O Si O O O O O O O Si Si O O Si O Si Si O O Si O O O O O Si Hf Hf O Hf Hf O O O Hf O Hf O O O O O O O O O O O Hf Hf O O O O O O O O O O O Hf O O O Hf O Hf Hf O Hf O O Hf O Hf Hf O O Hf O O Hf O O Hf Hf O Hf O O O Hf O Hf O O Hf P O O O Sr P O P O P O O P O O O Sr P O O O O O O O", "tags": "0100100000001111101000011001101000111101010101101010101100100110000111101112121222122222222111221122211212211212121112121222111221112121111212211111111111111111111111111", "positions_angstrom": [[1.001, 0.464, 6.224], [0.818, 9.306, 9.978], [0.733, 9.462, 5.597], [10.414, 1.648, 5.882], [2.738, 9.003, 11.917], [9.079, 9.995, 8.561], [3.467, 5.588, 7.436], [7.79, 6.24, 5.236], [2.524, 7.428, 5.611], [0.857, 7.606, 7.549], [3.625, 1.691, 6.687], [9.263, 5.832, 5.818], [9.13, 1.873, 12.274], [4.2, 9.564, 11.562], [6.284, 2.024, 12.382], [7.617, 4.094, 12.172], [7.31, 6.645, 11.6], [1.061, 4.887, 7.785], [0.592, 0.029, 12.255], [0.24, 6.236, 8.178], [2.949, 3.075, 7.174], [9.174, 3.035, 7.915], [0.988, 7.881, 5.946], [8.166, 5.312, 11.27], [2.344, 3.744, 11.223], [4.939, 6.402, 5.288], [7.831, 2.153, 5.858], [0.076, 1.46, 11.606], [0.32, 6.407, 9.762], [4.55, 7.909, 7.368], [4.919, 1.829, 10.112], [6.599, 3.22, 7.915], [0.977, 0.293, 7.83], [2.572, 4.368, 8.048], [7.723, 2.536, 11.76], [0.054, 10.425, 9.08], [0.53, 6.211, 11.353], [7.427, 9.018, 10.418], [10.41, 6.859, 5.226], [5.367, 8.508, 12.001], [3.802, 6.824, 6.403], [7.739, 2.354, 10.145], [9.294, 2.764, 6.292], [8.08, 4.826, 9.696], [5.089, 1.95, 6.02], [6.434, 7.832, 10.958], [2.679, 3.941, 9.628], [7.906, 3.385, 8.893], [1.199, 2.645, 11.65], [3.947, 0.714, 7.921], [4.25, 0.514, 12.319], [9.305, 6.053, 7.443], [10.355, 1.215, 10.026], [6.349, 5.993, 7.398], [1.783, 5.214, 11.691], [4.774, 1.946, 11.719], [7.565, 9.588, 8.892], [6.233, 4.165, 5.461], [0.605, 7.691, 12.026], [6.339, 5.727, 5.791], [6.504, 0.295, 8.666], [4.971, 0.546, 9.126], [1.156, 9.145, 11.557], [2.498, 0.951, 5.776], [7.126, 8.416, 7.873], [6.422, 2.822, 6.328], [9.533, 4.225, 5.566], [9.665, 5.51, 11.829], [5.653, 7.186, 9.69], [3.734, 3.189, 11.947], [4.413, 9.781, 9.976], [5.906, 7.376, 8.103], [1.397, 1.488, 20.99], [7.944, 2.571, 20.707], [7.968, 0.029, 17.772], [8.805, 7.018, 24.345], [3.733, 8.389, 19.61], [1.801, 8.272, 22.761], [3.46, 1.884, 21.025], [1.804, 0.298, 22.956], [3.554, 9.684, 23.245], [5.303, 8.272, 22.763], [5.381, 5.871, 20.73], [0.057, 5.868, 24.769], [3.554, 3.061, 24.716], [8.804, 5.546, 22.959], [0.054, 8.308, 24.718], [5.302, 3.022, 22.76], [7.05, 3.06, 24.715], [7.053, 8.311, 24.72], [3.555, 0.621, 24.769], [6.776, 7.572, 16.864], [8.074, 5.94, 18.964], [6.914, 6.945, 21.337], [3.554, 4.433, 23.245], [0.054, 9.683, 23.247], [7.224, 4.64, 17.035], [5.893, 2.579, 19.932], [0.054, 3.06, 24.714], [7.053, 0.621, 24.774], [1.804, 3.023, 22.76], [3.635, 6.904, 20.941], [10.465, 4.857, 21.188], [3.554, 5.87, 24.772], [5.492, 7.392, 19.1], [8.803, 8.272, 22.763], [5.306, 0.297, 22.955], [5.658, 6.041, 17.383], [1.857, 2.069, 19.164], [5.303, 5.547, 22.956], [1.842, 4.582, 19.171], [7.053, 9.683, 23.249], [3.769, 3.538, 17.269], [1.805, 7.018, 24.343], [5.209, 0.886, 20.682], [0.481, 10.156, 20.901], [7.387, 8.669, 18.346], [8.803, 0.296, 22.96], [1.887, 7.689, 19.269], [5.304, 1.768, 24.343], [7.257, 4.449, 21.176], [8.804, 1.769, 24.345], [5.303, 7.018, 24.345], [7.052, 5.872, 24.769], [3.604, 4.503, 21.133], [0.278, 3.178, 18.499], [4.23, 1.269, 18.598], [0.054, 0.621, 24.77], [1.805, 1.77, 24.343], [8.46, 3.44, 18.892], [3.776, 9.775, 20.994], [0.106, 8.775, 19.526], [7.052, 4.434, 23.244], [8.607, 8.376, 19.887], [0.055, 4.434, 23.244], [5.706, 9.96, 18.924], [7.158, 0.759, 21.196], [3.78, 6.687, 16.694], [8.731, 6.411, 20.945], [1.806, 5.548, 22.953], [1.725, 5.931, 20.626], [3.55, 8.312, 24.715], [8.803, 3.022, 22.761], [3.687, 3.3, 19.417], [4.699, 0.06, 17.814], [1.346, 3.11, 16.672], [5.144, 5.183, 15.428], [2.644, 4.781, 15.372], [5.792, 2.663, 15.673], [2.733, 3.326, 16.138], [3.613, 9.457, 17.754], [8.782, 0.876, 16.765], [9.619, 10.276, 15.929], [8.384, 4.74, 18.037], [9.504, 8.279, 17.506], [0.791, 9.837, 17.819], [10.493, 9.164, 16.686], [9.796, 4.817, 17.487], [3.299, 2.35, 15.148], [5.062, 4.905, 18.981], [3.136, 8.975, 15.343], [3.762, 5.893, 15.334], [7.946, 1.655, 15.817], [9.813, 1.67, 17.533], [0.103, 7.231, 20.828], [3.518, 6.84, 14.214], [5.239, 0.294, 16.44], [10.105, 2.276, 20.397], [0.834, 8.513, 15.643]]}, "structure_after_r2SCAN": {"cell_angstrom": [10.5, 10.5, 30.0], "elements": "Si O O O O O O O O O Si Si O Si O O O O O Si O O Si Si Si O O Si O O O O O Si Si Si Si O O O Si O Si O O Si O Si O O O O O O O Si Si O O Si O Si Si O O Si O O O O O Si Hf Hf O Hf Hf O O O Hf O Hf O O O O O O O O O O O Hf Hf O O O O O O O O O O O Hf O O O Hf O Hf Hf O Hf O O Hf O Hf Hf O O Hf O O Hf O O Hf Hf O Hf O O O Hf O Hf O O Hf P O O O Sr P O P O P O O P O O O Sr P O O O O O O O", "tags": "0100100000001111101000011001101000111101010101101010101100100110000111101112121222122222222111221122211212211212121112121222111221112121111212211111111111111111111111111", "positions_angstrom": [[1.001, 0.464, 6.224], [0.803, 9.285, 9.969], [0.733, 9.462, 5.597], [10.414, 1.648, 5.882], [2.743, 8.908, 11.821], [9.079, 9.995, 8.561], [3.467, 5.588, 7.436], [7.79, 6.24, 5.236], [2.524, 7.428, 5.611], [0.857, 7.606, 7.549], [3.625, 1.691, 6.687], [9.263, 5.832, 5.818], [9.146, 1.861, 12.242], [4.179, 9.528, 11.465], [6.327, 1.921, 12.362], [7.589, 4.044, 12.137], [7.311, 6.629, 11.608], [1.061, 4.887, 7.785], [0.625, 0.017, 12.232], [0.24, 6.236, 8.178], [2.949, 3.075, 7.174], [9.174, 3.035, 7.915], [0.988, 7.881, 5.946], [8.151, 5.284, 11.278], [2.363, 3.747, 11.22], [4.939, 6.402, 5.288], [7.831, 2.153, 5.858], [0.107, 1.452, 11.604], [0.297, 6.403, 9.76], [4.55, 7.909, 7.368], [4.917, 1.796, 10.146], [6.599, 3.22, 7.915], [0.977, 0.293, 7.83], [2.572, 4.368, 8.048], [7.737, 2.494, 11.714], [0.056, 10.419, 9.084], [0.512, 6.19, 11.354], [7.418, 9.005, 10.415], [10.41, 6.859, 5.226], [5.351, 8.5, 11.99], [3.802, 6.824, 6.403], [7.751, 2.319, 10.107], [9.294, 2.764, 6.292], [8.067, 4.817, 9.695], [5.089, 1.95, 6.02], [6.438, 7.809, 10.959], [2.691, 3.948, 9.62], [7.906, 3.385, 8.893], [1.22, 2.641, 11.634], [3.947, 0.714, 7.921], [4.224, 0.445, 12.236], [9.305, 6.053, 7.443], [10.379, 1.212, 10.021], [6.349, 5.993, 7.398], [1.78, 5.213, 11.675], [4.762, 1.913, 11.77], [7.565, 9.588, 8.892], [6.233, 4.165, 5.461], [0.563, 7.676, 12.018], [6.339, 5.727, 5.791], [6.504, 0.295, 8.666], [4.974, 0.549, 9.127], [1.144, 9.116, 11.55], [2.498, 0.951, 5.776], [7.126, 8.416, 7.873], [6.422, 2.822, 6.328], [9.533, 4.225, 5.566], [9.655, 5.467, 11.817], [5.661, 7.167, 9.687], [3.751, 3.191, 11.921], [4.427, 9.726, 9.895], [5.906, 7.376, 8.103], [2.263, 0.786, 20.378], [8.855, 1.874, 20.073], [8.875, -0.634, 17.164], [9.651, 6.282, 23.708], [4.6, 7.669, 18.98], [2.648, 7.536, 22.124], [4.307, 1.15, 20.432], [2.651, -0.438, 22.319], [4.4, 8.948, 22.608], [6.15, 7.536, 22.126], [6.254, 5.174, 20.114], [0.903, 5.132, 24.132], [4.4, 2.325, 24.079], [9.65, 4.81, 22.322], [0.9, 7.572, 24.081], [6.149, 2.286, 22.123], [7.896, 2.324, 24.078], [7.9, 7.575, 24.084], [4.402, -0.115, 24.132], [7.667, 6.928, 16.233], [8.914, 5.262, 18.331], [7.789, 6.216, 20.743], [4.4, 3.697, 22.608], [0.9, 8.947, 22.61], [8.104, 3.976, 16.385], [6.639, 1.887, 19.26], [0.901, 2.324, 24.077], [7.899, -0.115, 24.137], [2.651, 2.287, 22.123], [4.497, 6.196, 20.307], [11.293, 4.142, 20.528], [4.401, 5.134, 24.135], [6.398, 6.72, 18.496], [9.649, 7.536, 22.126], [6.152, -0.439, 22.318], [6.563, 5.395, 16.779], [2.722, 1.451, 18.584], [6.149, 4.811, 22.319], [2.667, 3.964, 18.499], [7.9, 8.947, 22.612], [4.625, 2.821, 16.678], [2.652, 6.282, 23.706], [6.05, 0.184, 20.072], [1.329, 9.457, 20.282], [8.277, 8.007, 17.721], [9.649, -0.44, 22.323], [2.747, 6.994, 18.653], [6.151, 1.032, 23.706], [8.093, 3.711, 20.542], [9.65, 1.033, 23.708], [6.15, 6.282, 23.708], [7.899, 5.136, 24.132], [4.44, 3.788, 20.494], [1.164, 2.539, 17.893], [4.992, 0.512, 17.99], [0.901, -0.115, 24.133], [2.651, 1.034, 23.706], [9.299, 2.773, 18.255], [4.636, 9.056, 20.351], [0.967, 8.07, 18.916], [7.899, 3.698, 22.608], [9.468, 7.68, 19.269], [0.901, 3.698, 22.607], [6.599, 9.3, 18.283], [8.017, 0.109, 20.537], [4.713, 6.101, 16.06], [9.608, 5.707, 20.327], [2.653, 4.812, 22.316], [2.584, 5.241, 19.984], [4.396, 7.576, 24.078], [9.649, 2.286, 22.124], [4.612, 2.583, 18.806], [5.548, -0.647, 17.202], [2.214, 2.404, 16.042], [5.986, 4.481, 14.856], [3.459, 4.203, 14.898], [6.66, 2.001, 15.167], [3.593, 2.704, 15.536], [4.515, 8.707, 17.119], [9.673, 0.214, 16.143], [10.545, 9.626, 15.334], [9.25, 4.068, 17.403], [10.44, 7.624, 16.89], [1.679, 9.224, 17.273], [11.438, 8.543, 16.111], [10.661, 4.161, 16.865], [4.196, 1.842, 14.464], [5.936, 4.24, 18.347], [4.141, 8.286, 14.712], [4.64, 5.235, 14.748], [8.812, 0.941, 15.178], [10.67, 1.052, 16.897], [0.969, 6.541, 20.23], [4.41, 6.122, 13.58], [6.064, -0.369, 15.824], [10.95, 1.565, 19.772], [1.815, 7.926, 15.08]]}, "run_times": ["melt and quench of 2 cells with the learned potential PET-MAD, 64 runs (169 atoms): 3,320 to 8,867 s each on 4 vCPUs (AMD EPYC).", "r²SCAN relaxation, 127 runs (169 atoms): 142 to 1,340 s each on 16 vCPUs (AMD EPYC, Intel Xeon).", "HSE06 single point, 4 runs (169 atoms): 420 to 1,516 s each on 16 vCPUs (AMD EPYC, Intel Xeon)."]}